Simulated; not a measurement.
{"formula": "Y3ZnAl3Ge2", "space_group": "P-62m", "property": "optical response and colour of a metal", "method": {"name": "r²SCAN", "program": "dft", "known_error": "In our tests on 21 metals, its reflectance near 633 nm missed the measured one by 4 percentage points in the median, but by 19 to 28 in copper, TiN and AuAl₂, and in an earlier test by 38 in VN."}, "notes": ["The spectrum is that of independent particles, without local fields or spin–orbit coupling. The free electrons' damping isn't calculated, but taken as 0.1 eV. The transitions between bands are smeared by 0.1 eV, and their lifetimes, which would smooth peaks and dips, are left out.", "A reflectance is a flat surface's at normal incidence, and the colour is that of its mirror reflection in daylight. They and ε are means over polarisations. The film is free-standing and has that mean ε, and the sunlight is AM1.5G. The sphere is far smaller than the wavelength, and a value for a range is a mean over photon energy. The dip is the lowest clear local minimum from 390 to 750 nm, and its place is only rough.", "The lowest plasmon is taken as the first energy at which ε₁ rises through zero with an ε₂ under 2, or under 5 if that zero is sharp. The strongest peak of energy loss can lie far higher. Over 8 eV ε₁ often grazes zero, so the plasmon can be many eV wide, and another zero could have counted. Its energy hasn't been tested against measurement."], "values": {"unscreened_plasma_energy_of_free_electrons_eV": 2.84, "least_unscreened_plasma_energy_over_polarisations_eV": 2.7, "polarisation_of_plasmon_and_onset": "none, as they are those of the mean ε", "lowest_plasmon_eV": 14.9, "interband_onset_eV": null, "reflectance_percent": {"450 nm": 57, "550 nm": 54, "633 nm": 57, "650 nm": 58}, "permittivity_at_633_nm": {"ε1": 5.4, "ε2": 27}, "dip_in_reflectance": {"wavelength_nm": 560, "reflectance_percent": 53}, "interband_ε2": {"0.5 eV": 26, "0.75 eV": 18, "1 eV": 27, "1.25 eV": 26, "1.5 eV": 32, "2 eV": 27, "3 eV": 20, "5 eV": 6.7}, "colour_CIELAB": {"L*": 79, "a*": 1, "b*": -2, "C*": 2}, "sunlight_absorbed_by_an_opaque_piece_percent": 44, "daylight_through_a_10_nm_film_percent": 16, "width_of_hyperbolic_range_eV": 0.0, "absorption_of_a_small_sphere_in_water_um2_per_um3": {"400 to 700 nm": 11, "700 to 1350 nm": 3.0}, "mean_interband_ε2_from_800_to_2500_nm": 25}, "structure": {"cell": {"a": 7.063, "c": 4.161}, "sites": [["Y", "3f", 0.4013, 0, 0], ["Zn", "1a", 0, 0, 0], ["Al", "3g", 0.762, 0, 0.5], ["Ge", "2d", "1/3", "2/3", 0.5]], "relaxed_in": "r²SCAN", "starting_structure": "a calculated one from the Alexandria database"}, "ground_state": {"method": "r²SCAN", "program": "dft", "energy_above_hull_meV_per_atom": 7, "magnetic_order": "none"}, "notes_on_the_results": {"notes": ["The free electrons' plasma energy is 2.84 eV (2.9 across c and 2.7 along c). The mean ε₁ first rises through zero at 0.57 eV, but with an ε₂ of 25 that is too damped to count as a plasmon. The lowest zero that is sharp, or has little loss, is the plasmon at 14.90 eV.", "Up to 8 eV, the mean ε₂ of the transitions between bands has a local peak of 39 at 1.6 eV. It is already over 1 at 0.3 eV, the lowest energy that is looked at, so no onset is given. A clear window, in which it stays under 1 just above the plasmon, is looked for only where the plasmon lies under 5 eV.", "At 633 nm, by axis, ε is 10 + 32i across c and −4.0 + 17i along c.", "The absorption of a small sphere of it in water has no strong, clear peak between 0.5 and 5 eV, but rises to 71 μm² per μm³ by 5 eV. The sphere's plasmon needs ε₁ near −3.5 and a small ε₂.", "From 2.84 eV to 3.76 eV, ε₁ is negative for one polarisation and positive for another, and that is the widest of several such stretches. But to count as hyperbolic it has to be larger in size than ε₂ in both, and no such range is 0.05 eV wide. Within that stretch it comes nearest at 3.37 eV, where ε is −6.9 + 18i across c and 7.0 + 18i along c."]}, "run_times": {"this_property": ["r²SCAN single point with independent-particle optics (9 atoms, 396 k-points, 67 empty bands): 9.3 min on 4 vCPUs (AMD EPYC)."]}}